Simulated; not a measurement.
{"formula": "ScF3", "space_group": "P6/mmm", "property": "surface energy and band edges", "of": {"face": "(1 0 -1 0)", "termination": "half a plane of ScF, with 2 F at 1.45 Å beneath it as cut"}, "method": {"name": "r²SCAN on a slab, with HSE06 for the band edges that are marked so", "program": "dft", "known_error": "In our tests on ten faces, ionisation energies were on average 0.4 eV off in HSE06 and 0.8 in r²SCAN, and up to 1.1 and 1.7 too low (MgO), and seven faces' affinities 0.3 and 0.4 eV off on average, and up to 0.9 and 1.2; the surface energy is untested."}, "notes": ["The band edges are the crystal's own, and leave out the face's states in the gap.", "The cut leaves half of one plane on each side, and a face that ends in a whole plane can have very different values.", "The cut breaks 9.5 Sc–F (2.02 Å) bonds per nm², for the two new faces together.", "The slab is bare and stoichiometric. A learned potential (PET-OMat) chose its cut and starting positions, from which r²SCAN relaxed it, with its middle held. A reconstruction may have been missed.", "The remaining notes are on the crystal's structure and ground state.", "A real form can lie above another if it is made at high pressure or temperature. DFT can also misrank two forms, as r²SCAN puts rutile above anatase, and hcp Co above bcc.", "The gap of a halide in r²SCAN is typically 25 to 35% too narrow, by our tests."], "caution": "Some of these results are doubtful; see the notes after them.", "values": {"surface_energy_J_per_m2": 0.36, "ionisation_energy_eV": 10.82, "electron_affinity_eV": 3.84, "ionisation_energy_hse06_eV": 12.0, "electron_affinity_hse06_eV": 3.2, "gap_at_face_eV": 6.65, "filled_surface_states_above_valence_top_eV": 0.33, "tensile_surface_stress_averaged_over_directions_N_per_m": 0.7, "outer_atoms_move_out_from_slab_middle_A": {"Sc": -0.92, "F": 0.89}}, "structure": {"cell": {"a": 7.832, "c": 4.031}, "sites": [["Sc", "3f", 0.5, 0, 0], ["F", "3g", 0.5, 0, 0.5], ["F", "6l", 0.2141, 0.4282, 0]], "relaxed_in": "r²SCAN", "starting_structure": "a measured one from the Crystallography Open Database", "slab": {"atoms": 72, "thickness_A": 20.3, "surface_cell": {"a": 7.83, "b": 8.06, "gamma": 90.0}}}, "ground_state": {"method": "r²SCAN", "program": "dft", "energy_above_hull_meV_per_atom": 9, "magnetic_order": "none"}, "notes_on_the_results": {"notes": ["Relaxing forms new Sc–F bonds of 2.04 Å in place of severed ones.", "It moves Sc atoms by up to 2.2 Å, so the values are of a face that has rearranged, and may no longer end as it was cut.", "The gap is wider than any in our tests, so the band edges may be off by more than in those.", "The surface stress isn't converged with thickness: a thinner slab gives 1.0 N/m.", "The remaining notes are on the crystal's structure and ground state.", "The crystal lies 9 meV per atom above another structure of this formula, a measured one (COD 4127282) in space group Pm-3m."]}, "run_times": {"this_property": ["The learned potential PET-OMat, first guess at the structure, which DFT may not use (12 atoms): 9 s on 4 vCPUs (AMD EPYC).", "The learned potential PET-OMat, screening and relaxations of candidate slabs, 2 runs (at most 128 atoms): 3.4 min (1 face) and 7.6 min (10 faces) on 16 vCPUs (AMD EPYC).", "r²SCAN relaxation in a fixed cell, 4 runs (cell with vacuum): from 30 s (48 atoms, 6 k-points, 5 steps) to 80 s (144 atoms, 2 k-points, 6 steps) on 16 vCPUs (AMD EPYC), summing to 3.2 min.", "r²SCAN single point, 5 runs (cell with vacuum): from 17 s (48 atoms, 9 k-points) to 49 s (144 atoms, 3 k-points) on 16 vCPUs (AMD EPYC), summing to 2.5 min.", "r²SCAN single point, 3 runs: from 14 s (24 atoms, 36 k-points) to 29 s (48 atoms, 4 k-points, cell with vacuum) on 4 vCPUs (AMD EPYC), summing to 59 s.", "r²SCAN single point with band energies, 2 runs (cell with vacuum): 47 s (72 atoms, 9 k-points, bands at 16 k-points) and 2.9 min (144 atoms, 3 k-points, bands at 10 k-points) on 16 vCPUs (AMD EPYC).", "r²SCAN single point with band energies (12 atoms, 45 k-points, bands at 1 k-point): 6 s on 4 vCPUs (AMD EPYC).", "HSE06 single point with band energies (12 atoms, 45 k-points, bands at 6 k-points): 15 s on 16 vCPUs (AMD EPYC).", "HSE06 single point, 2 runs (cell with vacuum): 56 s (48 atoms, 4 k-points) and 3.9 min (96 atoms, 2 k-points) on 16 vCPUs.", "Together these used 6.9 vCPU-hours.", "These runs were for 2 cuts of its faces together."]}}